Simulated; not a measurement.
{"formula": "La2HfO5", "space_group": "Pnma", "property": "band gap under pressure", "method": {"name": "r²SCAN, from cells of slightly less and more volume with the shape and atoms relaxed, at 0 K", "program": "dft", "known_error": "In our tests of r²SCAN on nine mostly stiff crystals without moments, the gap's dE/d ln V was on average 1.0 eV from the measured one and its dE/dP 7 meV per GPa, though a soft crystal's error per GPa can be many times that."}, "notes": ["The slopes leave out spin–orbit coupling, which can change them.", "The remaining notes are on the crystal's structure and ground state.", "The gap in r²SCAN is typically 20 to 30% too narrow, by our tests."], "structure": {"cell": {"a": 11.179, "b": 3.945, "c": 11.897}, "sites": [["La", "4c", 0.1101, 0.25, 0.2212], ["La", "4c", 0.1324, 0.25, 0.5629], ["Hf", "4c", 0.179, 0.25, 0.8821], ["O", "4c", 0.0118, 0.25, 0.8403], ["O", "4c", 0.2304, 0.25, 0.046], ["O", "4c", 0.2642, 0.25, 0.3857], ["O", "4c", 0.2632, 0.25, 0.7327], ["O", "4c", 0.4966, 0.25, 0.1023]], "relaxed_in": "r²SCAN", "starting_structure": "a calculated one from the Materials Project"}, "values": {"gap_slope_with_pressure_meV_per_GPa": 23.8, "gap_slope_with_log_volume_eV": -2.9, "least_direct_gap_slope_with_log_volume_eV": -2.81, "hydrostatic_bulk_modulus_GPa": 122}, "ground_state": {"method": "r²SCAN", "program": "dft", "energy_above_hull_meV_per_atom": 30, "band_gap_eV": 4.59, "band_gap_with_spin_orbit_eV": 4.59, "magnetic_order": "none"}, "notes_on_the_results": {"notes": ["With 2% less and more volume (steps of 0.02 in ln V), and the shape and atoms relaxed, the pressure changes by +2.54 and −2.34 GPa, which is a bulk modulus of 122 GPa. Each 1% of volume changes a by 0.41%, b by 0.25% and c by 0.34%.", "The r²SCAN gap changes by +60 meV when squeezed and by −56 meV when stretched, so dE/d ln V is −2.90 eV and dE/dP is 23.8 meV per GPa.", "The least direct gap changes by +56 meV when squeezed and by −56 meV when stretched, so its dE/d ln V is −2.81 eV and its dE/dP is 23.0 meV per GPa."]}, "run_times": {"this_property": ["r²SCAN relaxation in a fixed cell, 6 runs (32 atoms, 84 k-points): from 34 s (3 steps) to 65 s (5 steps) on 16 vCPUs (AMD EPYC), summing to 5.2 min.", "r²SCAN single point with band energies, 3 runs (32 atoms, 20 k-points, bands at 26 k-points): 16 to 18 s each on 16 vCPUs (AMD EPYC), summing to 51 s.", "Together these used 97 vCPU-minutes."]}}